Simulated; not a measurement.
{"formula": "Y5RhTe4", "space_group": "I4/mmm", "property": "electric field gradients and quadrupole couplings", "method": {"name": "r²SCAN+rVV10", "program": "dft", "known_error": "In our tests on 74 crystals, 83 quadrupole couplings of various elements lay typically 10% from the measured ones, and within 25% four times in five, though small ones can be far off."}, "notes": ["The gradients are for atoms at rest. Vzz is the tensor's principal value of largest size. A site's number counts its element's sites in the structure's order.", "Spin–orbit coupling is left out, which can move the gradients at and beside Te. In our tests it moved some heavy elements' by next to nothing, and Bi's in Bi₂Se₃ by over half."], "values": {"sites": {"Y1": {"Vzz_1e21_V_per_m2": 10.5, "asymmetry": 0.0}, "Y2": {"Vzz_1e21_V_per_m2": 1.58, "asymmetry": 0.0}, "Y3": {"Vzz_1e21_V_per_m2": 3.74, "asymmetry": 0.0}, "Rh": {"Vzz_1e21_V_per_m2": 30.9, "asymmetry": 0.0, "Vzz_axis": "along c (towards a neighbouring Y)"}, "Te1": {"Vzz_1e21_V_per_m2": 0.21, "asymmetry": 0.0}, "Te2": {"Vzz_1e21_V_per_m2": 4.62, "asymmetry": 0.0}}}, "structure": {"cell": {"a": 4.255, "c": 30.83}, "sites": [["Y", "2a", 0, 0, 0], ["Y", "4e", 0, 0, 0.2096], ["Y", "4e", 0, 0, 0.4178], ["Rh", "2b", 0, 0, 0.5], ["Te", "4e", 0, 0, 0.104], ["Te", "4e", 0, 0, 0.3095]], "relaxed_in": "r²SCAN+rVV10", "starting_structure": "a calculated one from the Alexandria database"}, "ground_state": {"method": "r²SCAN+rVV10", "program": "dft", "energy_above_hull_meV_per_atom": 67, "magnetic_order": "none"}, "notes_on_the_results": {"notes": ["By Löwdin's projections, Rh's d orbitals hold 8.47 electrons, and dxy + dx²−y² − (dxz + dyz)/2 − dz² is +0.20, with z along the axis of Vzz. These counts move charge from anions to cations, so they compare only between sites with like neighbours, and to about 0.03 electron. A positive imbalance makes Vzz more positive, but uneven p orbitals, which aren't counted, often outweigh it.", "At Y1, Y2, Y3, Te1 and Te2, a coarser mesh of k-points may change the gradient by up to a quarter, or by 0.04 × 10²¹ V/m² where it is small."]}, "run_times": {"this_property": ["r²SCAN+rVV10 single point with electric field gradients, 2 runs (10 atoms): 12 s (675 k-points) and 19 s (1,600 k-points) on 16 vCPUs (AMD EPYC).", "r²SCAN+rVV10 single point (10 atoms, 324 k-points): 38 s on 4 vCPUs (AMD EPYC).", "Together these used 11 vCPU-minutes."]}}